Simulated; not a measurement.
{"formula": "KAlSiO4", "space_group": "P6_3", "property": "orbital make-up of the electronic states", "method": {"name": "r²SCAN, with Löwdin's projections of the states", "program": "our DFT code", "known_error": "In our tests on 61 crystals, our DFT code and VASP agreed within 0.05 eV on a centre and 1 point on a share nine times in ten, but another choice of orbitals often changes a share by 10 to 60% of itself, and typically moves a centre by 0.1 eV, or by 0.3 for an early metal's d and 0.7 for a metal's p."}, "notes": ["Our DFT code projects the states on free atoms' orbitals, made orthogonal by Löwdin's method, and our own script averages over energy, so counts and shares are approximate.", "A shell's centre is the mean energy of the middle 80% of its filled states, over all its element's atoms, and its marks are the means around their 10% and 90% points. Its count includes its share of the bonds, so a formally empty shell has one too.", "What a shell has below the lowest energy that is counted, as in the 2s bands of N, O and F, is left out, so its count can be short.", "Energies are from the valence-band top, and states are counted down to −12 eV, or −17 for K 3p. A shell may have gaps between its marks, so its centre is a mean and needn't be a level. Weight in a distant band can pull a mark far out, and the centre too.", "The shares of the highest filled and the lowest empty state are means over any states that are degenerate with them. Those within 0.3 eV can differ, since a flatter band nearby can outweigh that state.", "The remaining notes are on the crystal's structure and ground state.", "The gap in r²SCAN is typically 20 to 30% too narrow, by our tests."], "caution": "Some of these results are doubtful; see the notes after them.", "values": {"filled_shells": {"K 3p": {"electrons_per_atom": 6.0, "centre_eV": -11.35, "lower_mark_eV": -11.4, "upper_mark_eV": -11.3}, "Al 3p": {"electrons_per_atom": 0.7, "centre_eV": -3.57, "lower_mark_eV": -6.1, "upper_mark_eV": -1.4}, "Si 3p": {"electrons_per_atom": 0.9, "centre_eV": -3.99, "lower_mark_eV": -5.3, "upper_mark_eV": -1.9}, "O 2p": {"electrons_per_atom": 5.2, "centre_eV": -2.36, "lower_mark_eV": -5.5, "upper_mark_eV": -0.5}}, "shares_within_0.3_eV_of_the_valence_band_top_percent": {"O 2p": 98, "the rest": 1}, "shares_within_0.3_eV_of_the_conduction_band_bottom_percent": {"O 2p": 2, "Al 3p": 1, "the rest": 96}, "shares_of_the_highest_filled_state_percent": {"O 2p": 99, "the rest": 1}, "shares_of_the_lowest_empty_state_percent": {"the rest": 99}}, "structure": {"cell": {"a": 5.147, "c": 8.777}, "sites": [["K", "2a", 0, 0, 0], ["Al", "2b", "1/3", "2/3", 0.1929], ["Si", "2b", "1/3", "2/3", 0.8108], ["O", "2b", "1/3", "2/3", 0.9951], ["O", "6c", 0.0149, 0.6239, 0.7527]], "relaxed_in": "r²SCAN", "starting_structure": "a calculated one from the Materials Project"}, "ground_state": {"method": "r²SCAN", "program": "our DFT code", "energy_above_hull_meV_per_atom": 0, "magnetic_order": "none"}, "notes_on_the_results": {"notes": ["The highest energy at which K 3p holds most of the states is −11.26 eV, and the next band begins 3.70 eV above that.", "The rest of the states lies in shells that aren't named, such as most elements' outer s, or in no orbital, as between the atoms. At the conduction-band bottom it is so large that the named shells are a poor description. Most metals' empty p shells aren't projected on, so their neighbours' counts and shares take in part of that weight."]}, "run_times": {"this_property": ["Our DFT code, r²SCAN single point with density of states (14 atoms, 108 k-points, 1,183-point k-mesh for the density of states): 18 s on 16 vCPUs (AMD EPYC)."]}}